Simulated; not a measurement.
{"formula": "Ca2MgAu2Ga3", "space_group": "Cm", "property": "relaxed structure and formation energy", "method": {"name": "r²SCAN", "program": "our DFT code", "known_error": "On alloys and other crystals with few anions or none in our tests, it missed measured formation enthalpies by 0.05 eV per atom and volumes by 1.5% on average. Its competing phases and elements may have used any of our builds. Put on one zero, their energies agreed within 0.13 meV per atom in nine of ten, but about one magnetic run in fifty ended in another state."}, "notes": ["A learned potential took the relaxation's first steps, and DFT finished it. No distortion of lower symmetry was looked for, except any that an order of spins or orbitals brings, so the crystal may be unstable against one.", "The values with spin–orbit coupling rest on a further run, with no atom moved. All the others leave it out. In our tests on six compounds, our DFT code and VASP differed by 0.01 eV per atom on average in the coupling's effect on the formation energy.", "The hull is built from a list of measured and predicted phases of these elements, in the same method. Most of those were relaxed by a learned potential and then loosely by DFT, which in a few left the potential's cell as it was.", "In our tests the cohesive energies of 22 transition metals missed by 0.4 eV per atom on average, and a compound carries its elements' errors in proportion.", "The states at the Fermi level are averaged over about 0.1 eV.", "A label such as Ca1 counts that element's sites, in the structure's order.", "The formation energy is relative to fcc Ca, hcp Mg, fcc Au and α-Ga.", "Our list of phases has no other structure of this formula, so none was compared."], "structure": {"cell": {"a": 10.337, "b": 4.435, "c": 7.155, "beta": 92.19}, "sites": [["Ca", "2a", 0, 0, 0], ["Ca", "2a", 0.1573, 0, 0.5242], ["Mg", "2a", 0.4345, 0, 0.3197], ["Au", "2a", 0.2877, 0, -0.0012], ["Au", "2a", 0.8682, 0, 0.5328], ["Ga", "2a", 0.4484, 0, 0.7114], ["Ga", "2a", 0.7026, 0, 0.8282], ["Ga", "2a", 0.7175, 0, 0.2117]], "relaxed_in": "r²SCAN", "before_relaxation": {"source": "a calculated one from the Open Quantum Materials Database", "space_group": "Cm", "cell": {"a": 10.4, "b": 4.472, "c": 7.254, "beta": 91.81}, "sites": [["Ca", "2a", 0, 0, 0], ["Ca", "2a", 0.1545, 0, 0.5191], ["Mg", "2a", 0.4353, 0, 0.3192], ["Au", "2a", 0.2878, 0, 0.0015], ["Au", "2a", 0.8652, 0, 0.5267], ["Ga", "2a", 0.4453, 0, 0.7114], ["Ga", "2a", 0.7036, 0, 0.822], ["Ga", "2a", 0.7135, 0, 0.2086]]}}, "values": {"formation_energy_eV_per_atom": -0.614, "energy_above_hull_meV_per_atom": 55, "cohesive_energy_eV_per_atom": 3.27, "band_gap_eV": 0.0, "states_at_fermi_level_per_eV_per_atom": 0.41, "unenhanced_sommerfeld_coefficient_mJ_per_K2_per_mol_of_atoms": 0.96, "density_g_per_cm3": 7.17, "volume_Å3_per_atom": 20.49, "magnetic_order": "none", "formation_energy_with_spin_orbit_eV_per_atom": -0.632, "band_gap_with_spin_orbit_eV": 0.0, "states_at_fermi_level_with_spin_orbit_per_eV_per_atom": 0.41, "dimensions_of_bonding": 3, "is_polar": true, "nearest_neighbours_Å": {"Au–Ga": 2.66, "Mg–Au": 2.7, "Ca–Au": 2.97}, "neighbours": {"Ca1": "3 Au (1 at 2.97 and 2 at 3.12 Å), 8 Ga at 3.06 to 3.47 Å and 2 Mg at 3.28 Å", "Ca2": "3 Au (1 at 2.99 and 2 at 3.11 Å), 7 Ga at 3.13 to 3.41 Å and 3 Mg (1 at 3.27 and 2 at 3.48 Å)", "Mg": "3 Au (1 at 2.70 and 2 at 2.79 Å), 4 Ga (1 at 2.80, 1 at 3.05 and 2 at 3.23 Å) and 5 Ca (1 at 3.27, 2 at 3.28 and 2 at 3.48 Å)", "Au1": "5 Ga (2 at 2.66, 1 at 2.69 and 2 at 2.80 Å), 1 Mg at 2.70 Å and 3 Ca (1 at 2.97 and 2 at 3.12 Å)", "Au2": "4 Ga (2 at 2.68, 1 at 2.73 and 1 at 2.77 Å), 2 Mg at 2.79 Å and 3 Ca (1 at 2.99 and 2 at 3.11 Å)", "Ga1": "3 Au (2 at 2.68 and 1 at 2.69 Å), 1 Ga at 2.73 Å, 1 Mg at 2.80 Å and 5 Ca (2 at 3.06, 1 at 3.25 and 2 at 3.41 Å)", "Ga2": "3 Au (2 at 2.66 and 1 at 2.77 Å), 2 Ga at 2.73 and 2.74 Å and 5 Ca (2 at 3.13, 1 at 3.27 and 2 at 3.32 Å)", "Ga3": "3 Au (1 at 2.73 and 2 at 2.80 Å), 1 Ga at 2.74 Å, 3 Mg (1 at 3.05 and 2 at 3.23 Å) and 5 Ca (2 at 3.23, 1 at 3.34 and 2 at 3.47 Å)"}, "shortest_distances_of_other_pairs_Å": {"Ca–Ca": 3.83}, "lowest_mixture_of_other_formulas": [{"formula": "CaGa2", "space_group": "P6_3/mmc", "share_of_atoms": 0.375, "formation_energy_eV_per_atom": -0.601, "structure_is_from": "the Materials Project"}, {"formula": "CaAuGa", "space_group": "Imm2", "share_of_atoms": 0.375, "formation_energy_eV_per_atom": -0.776, "structure_is_by_analogy": true}, {"formula": "MgAu", "space_group": "Pm-3m", "share_of_atoms": 0.25, "formation_energy_eV_per_atom": -0.61, "structure_is_from": "the Materials Project"}], "energy_above_that_mixture_meV_per_atom": 55}, "notes_on_the_results": {"notes": ["The CaAuGa in the mixture lies 7 meV per atom below a measured form, which is in space group Pnma (COD 1510615).", "No lower state came from starting with parallel or opposed spins."]}, "run_times": {"relaxation_and_ground_state": ["The learned potential PET-MAD, first guess at the structure, which DFT may not use (8 atoms): 15 s on 4 vCPUs (AMD EPYC).", "Our DFT code, r²SCAN single point, 3 runs (8 atoms): from 13 s (64 k-points, spin-polarised) to 19 s (225 k-points, light settings) on 4 vCPUs (AMD EPYC), summing to 47 s.", "Our DFT code, r²SCAN single point, 8 runs: from 9 s (8 atoms, 225 k-points, spin-polarised, light settings) to 25 s (16 atoms, 120 k-points, spin-polarised, light settings) on 16 vCPUs (AMD EPYC), summing to 2.0 min.", "Our DFT code, r²SCAN relaxation, 2 runs (8 atoms): 20 s (240 k-points, 6 steps) and 28 s (576 k-points, 5 steps) on 16 vCPUs (AMD EPYC).", "Our DFT code, r²SCAN single point with band energies (8 atoms, 288 k-points, bands at 396 k-points): 23 s on 16 vCPUs (AMD EPYC).", "Our DFT code, r²SCAN single point with density of states (8 atoms, 108 k-points, 864-point k-mesh for the density of states): 15 s on 16 vCPUs (AMD EPYC).", "Our DFT code, r²SCAN+SOC single point with density of states (8 atoms, 108 k-points, 864-point k-mesh for the density of states): 49 s on 16 vCPUs (AMD EPYC).", "Together these used 72 vCPU-minutes."]}}